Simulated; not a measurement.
{"material": "amorphous Zn₀.₉Ge₀.₁O₁.₁ on GaN", "family": "amorphous insulators on GaN and silicon carbide", "design": {"channel": "GaN", "host": "Zn", "guest": "Ge", "share": 0.1, "nitrogen": 0}, "what": "one cell of amorphous Zn₀.₉Ge₀.₁O₁.₁", "formula": "Zn58Ge7O72", "method": "Quenched from the melt with the learned potential PET-MAD, which also gave the vibrations, and relaxed with its cell in r²SCAN (our DFT code). The gap with vibrations is from one snapshot, so its difference from the gap at rest is noisy. A gap is at Γ. It passes over one filled level for every 20 anions, and up to as many empty ones that are spread over fewer than ten atoms. The optical permittivity is from r²SCAN in VASP.", "check_against_measurements": {"summary": "Barriers for holes were compared with 18 photoemission values from three groups, mostly of simple oxides on GaN. A change of insulator within one group's values was 0.63 eV off, against 1.03 eV for predicting no change, but among the metal oxides alone it was hardly better than predicting no change. Barriers for electrons failed the same check (1.6 eV off, no better than no change), and oxynitrides, the interface's own dipole and the other properties are unchecked.", "properties": {"barrier for holes": {"bar": "missed, with an error in a change of 0.63 eV, where 0.5 was allowed and predicting no change gives 1.03", "least_change_taken_as_resolved": "0.65 eV"}}, "failed": {"barrier for electrons": "an error in a change of 1.63 eV, against a bar of 0.50 and 1.60 for predicting no change"}}, "known_limit": "Against 12 measured cases on GaN and SiC, ten of this method's conduction edges were within about 0.8 eV, as often high as low. MgO's was about 3 eV too low, and that of an oxide of Al and Ti 1.5 eV too high. So a change in the barrier for electrons between insulators was no better than predicting none.", "caveats": ["By our own rule, a cell is partly crystallised if its cations' strongest Bragg peak is over half a perfect crystal's. Glassy ones have 0.15 to 0.4 of it, and some lie between.", "The hybrid's gaps of these glasses can miss those of real films by about 2 eV either way. Silica's is 9.9 eV against a measured 8.9 (Afanas'ev and Stesmans, 2000), and MgO's barriers on GaN are 2.3 eV for holes and 0.1 for electrons, against a measured 1.2 and 2.8 (Supardan and colleagues, 2019)."], "quench_ps": 15.3, "partly_crystallised": false, "density_g_cm3": 5.284, "optical_permittivity_zz": 3.938, "gap_ev": {"r2scan": 1.439, "hse06": 2.658, "dielectric_dependent_pbe0": 3.42, "dielectric_dependent_pbe0_with_vibrations": 3.321}, "cations": {"Ge": {"anions_around": 4.0, "median_bond_angstrom": 1.754}, "Zn": {"anions_around": 4.034, "median_bond_angstrom": 1.98}}, "largest_force_left_ev_angstrom": 0.053, "structure_from_learned_potential": {"lattice_angstrom": [[11.973, 0.0, 0.0], [0.0, 11.973, 0.0], [0.0, 0.0, 11.973]], "sites_fractional": [["O", 0.1824, 0.8223, 0.9709], ["Zn", 0.988, 0.1738, 0.8419], ["O", 0.2403, 0.045, 0.5345], ["O", 0.8819, 0.541, 0.7569], ["Zn", 0.3107, 0.4521, 0.6224], ["Zn", 0.3364, 0.8404, 0.7102], ["Zn", 0.883, 0.4474, 0.2692], ["Zn", 0.5259, 0.8251, 0.5005], ["Zn", 0.3929, 0.5686, 0.8511], ["O", 0.8512, 0.4003, 0.0048], ["O", 0.0075, 0.648, 0.4784], ["O", 0.0692, 0.5268, 0.9363], ["O", 0.3787, 0.2795, 0.4084], ["Zn", 0.3561, 0.2361, 0.2499], ["O", 0.1241, 0.2532, 0.4818], ["O", 0.5171, 0.6487, 0.9269], ["O", 0.3589, 0.4982, 0.9996], ["O", 0.3356, 0.1148, 0.7955], ["Ge", 0.3448, 0.5518, 0.1353], ["O", 0.1974, 0.7089, 0.3495], ["O", 0.6794, 0.5051, 0.8455], ["Ge", 0.3506, 0.2616, 0.7873], ["Zn", 0.187, 0.6315, 0.9591], ["O", 0.4022, 0.8178, 0.3896], ["Zn", 0.9587, 0.6336, 0.8629], ["O", 0.4846, 0.2986, 0.8422], ["O", 0.8347, 0.1177, 0.5858], ["O", 0.3195, 0.4416, 0.2284], ["O", 0.0916, 0.8691, 0.1822], ["Zn", 0.651, 0.5555, 0.4276], ["O", 0.6773, 0.8569, 0.9389], ["O", 0.9218, 0.6879, 0.0173], ["Zn", 0.3484, 0.8181, 0.979], ["Zn", 0.4101, 0.4373, 0.3727], ["O", 0.0363, 0.7273, 0.7516], ["Zn", 0.0999, 0.4109, 0.5051], ["Zn", 0.8439, 0.168, 0.2806], ["O", 0.3704, 0.5383, 0.4946], ["Zn", 0.1766, 0.6466, 0.6927], ["O", 0.8191, 0.72, 0.5711], ["Zn", 0.2756, 0.2069, 0.5111], ["Zn", 0.9567, 0.2855, 0.0724], ["Zn", 0.8599, 0.6868, 0.4062], ["Zn", 0.9961, 0.4445, 0.6916], ["O", 0.0004, 0.9045, 0.5404], ["Zn", 0.2245, 0.7711, 0.2073], ["O", 0.6517, 0.7331, 0.7182], ["O", 0.3799, 0.0602, 0.3162], ["Ge", 0.1345, 0.933, 0.0584], ["Zn", 0.7452, 0.9002, 0.2543], ["O", 0.2709, 0.6681, 0.8263], ["O", 0.9711, 0.1155, 0.3799], ["O", 0.1271, 0.4825, 0.3672], ["O", 0.988, 0.6297, 0.2424], ["O", 0.1887, 0.2379, 0.2203], ["Zn", 0.7431, 0.5915, 0.6959], ["O", 0.8371, 0.9078, 0.1004], ["Zn", 0.7332, 0.9809, 0.8418], ["O", 0.1949, 0.9214, 0.734], ["Zn", 0.3671, 0.0024, 0.1679], ["O", 0.5913, 0.0527, 0.797], ["Ge", 0.7379, 0.8217, 0.6377], ["O", 0.8222, 0.9036, 0.7266], ["Zn", 0.3506, 0.965, 0.4463], ["Zn", 0.6513, 0.3146, 0.322], ["Zn", 0.7117, 0.233, 0.6032], ["Zn", 0.9333, 0.9587, 0.395], ["O", 0.434, 0.9163, 0.5996], ["O", 0.4569, 0.6277, 0.1906], ["Zn", 0.0987, 0.8494, 0.833], ["O", 0.5751, 0.6787, 0.4867], ["O", 0.9461, 0.3727, 0.5539], ["O", 0.6965, 0.6211, 0.0779], ["Zn", 0.4459, 0.0275, 0.8808], ["Zn", 0.5915, 0.9109, 0.0638], ["O", 0.9144, 0.1342, 0.1291], ["O", 0.8749, 0.8229, 0.3209], ["Zn", 0.318, 0.6901, 0.4591], ["Zn", 0.4337, 0.3538, 0.997], ["O", 0.7894, 0.3166, 0.2277], ["Zn", 0.538, 0.0261, 0.6469], ["O", 0.8057, 0.5354, 0.379], ["Zn", 0.107, 0.374, 0.8906], ["O", 0.2626, 0.337, 0.8728], ["Zn", 0.7232, 0.3295, 0.0752], ["Zn", 0.508, 0.5825, 0.5902], ["Zn", 0.722, 0.0563, 0.4816], ["Zn", 0.9797, 0.7507, 0.6014], ["Zn", 0.4702, 0.7819, 0.2473], ["O", 0.6673, 0.4899, 0.5928], ["O", 0.5815, 0.1308, 0.5344], ["O", 0.3763, 0.2327, 0.0839], ["O", 0.3288, 0.2919, 0.6455], ["Zn", 0.9721, 0.2039, 0.5425], ["O", 0.3546, 0.8391, 0.1384], ["O", 0.7347, 0.2881, 0.4546], ["O", 0.7058, 0.2978, 0.7493], ["O", 0.8469, 0.0806, 0.9044], ["O", 0.0063, 0.4091, 0.1714], ["O", 0.0775, 0.2317, 0.9767], ["Ge", 0.6216, 0.5536, 0.9697], ["Zn", 0.2016, 0.0782, 0.7022], ["O", 0.1516, 0.4925, 0.6447], ["Zn", 0.5661, 0.7805, 0.8447], ["Zn", 0.104, 0.1794, 0.3346], ["Zn", 0.8233, 0.3967, 0.8414], ["Zn", 0.9549, 0.776, 0.1747], ["Zn", 0.6315, 0.2029, 0.8576], ["O", 0.6548, 0.2022, 0.0126], ["Zn", 0.4972, 0.1572, 0.4001], ["O", 0.2238, 0.633, 0.1174], ["Zn", 0.8028, 0.4219, 0.5095], ["O", 0.6116, 0.8396, 0.2007], ["O", 0.6636, 0.9105, 0.5489], ["O", 0.5806, 0.436, 0.0533], ["O", 0.7685, 0.0346, 0.3338], ["O", 0.0436, 0.1137, 0.7027], ["O", 0.2468, 0.756, 0.5911], ["O", 0.4256, 0.8636, 0.8493], ["O", 0.0228, 0.9732, 0.9716], ["O", 0.5705, 0.4603, 0.3253], ["Zn", 0.5962, 0.5429, 0.1912], ["Ge", 0.0816, 0.6206, 0.3558], ["Ge", 0.8947, 0.027, 0.0332], ["O", 0.9715, 0.331, 0.8036], ["Zn", 0.9579, 0.5278, 0.0632], ["Zn", 0.7772, 0.7585, 0.0221], ["O", 0.5456, 0.2145, 0.2562], ["Zn", 0.2155, 0.1999, 0.053], ["Zn", 0.1571, 0.3975, 0.2326], ["O", 0.448, 0.5027, 0.7144], ["O", 0.2334, 0.0359, 0.074], ["O", 0.4804, 0.0194, 0.0413], ["Zn", 0.5848, 0.41, 0.7377], ["Zn", 0.1602, 0.8995, 0.5692], ["Zn", 0.9316, 0.006, 0.6554], ["Zn", 0.5333, 0.1641, 0.1055]]}, "structure_after_r2scan": {"lattice_angstrom": [[12.115, -0.029, -0.084], [-0.029, 12.022, -0.071], [-0.084, -0.071, 11.766]], "sites_fractional": [["O", 0.1735, 0.8187, 0.9709], ["Zn", 0.9853, 0.1767, 0.839], ["O", 0.2357, 0.043, 0.5274], ["O", 0.882, 0.5431, 0.757], ["Zn", 0.3099, 0.4545, 0.6238], ["Zn", 0.3377, 0.8531, 0.7009], ["Zn", 0.8798, 0.4385, 0.2745], ["Zn", 0.5246, 0.8258, 0.4925], ["Zn", 0.3947, 0.5651, 0.8566], ["O", 0.8523, 0.4008, 0.0093], ["O", 0.0057, 0.6456, 0.4771], ["O", 0.0648, 0.5249, 0.9431], ["O", 0.3808, 0.2764, 0.4085], ["Zn", 0.3556, 0.235, 0.2477], ["O", 0.126, 0.2564, 0.4826], ["O", 0.519, 0.6498, 0.9292], ["O", 0.3615, 0.495, 0.0034], ["O", 0.3341, 0.1166, 0.7922], ["Ge", 0.345, 0.5484, 0.1411], ["O", 0.1915, 0.7183, 0.354], ["O", 0.6821, 0.5092, 0.8476], ["Ge", 0.3488, 0.263, 0.7869], ["Zn", 0.1816, 0.6273, 0.9671], ["O", 0.3986, 0.8156, 0.3834], ["Zn", 0.9593, 0.6352, 0.8665], ["O", 0.4823, 0.3006, 0.8422], ["O", 0.8352, 0.119, 0.5884], ["O", 0.3207, 0.4363, 0.2312], ["O", 0.0929, 0.8706, 0.1853], ["Zn", 0.6525, 0.556, 0.4316], ["O", 0.6764, 0.8565, 0.9367], ["O", 0.9179, 0.6891, 0.0197], ["Zn", 0.3366, 0.8005, 0.961], ["Zn", 0.413, 0.434, 0.3766], ["O", 0.0391, 0.726, 0.7536], ["Zn", 0.1015, 0.4133, 0.5055], ["Zn", 0.8454, 0.1658, 0.2821], ["O", 0.3698, 0.5399, 0.4955], ["Zn", 0.1818, 0.652, 0.7], ["O", 0.818, 0.7192, 0.5685], ["Zn", 0.2752, 0.2064, 0.5087], ["Zn", 0.9579, 0.2854, 0.0738], ["Zn", 0.8609, 0.6852, 0.4015], ["Zn", 0.9985, 0.45, 0.6935], ["O", 0.9987, 0.901, 0.5404], ["Zn", 0.2285, 0.7735, 0.2087], ["O", 0.6521, 0.7339, 0.7165], ["O", 0.3825, 0.058, 0.3107], ["Ge", 0.1332, 0.9321, 0.0589], ["Zn", 0.7462, 0.8977, 0.251], ["O", 0.2754, 0.6687, 0.8432], ["O", 0.9732, 0.1143, 0.3827], ["O", 0.1378, 0.489, 0.3708], ["O", 0.9918, 0.6281, 0.2374], ["O", 0.1892, 0.2362, 0.2212], ["Zn", 0.7428, 0.594, 0.6999], ["O", 0.8372, 0.9106, 0.0975], ["Zn", 0.7314, 0.9815, 0.841], ["O", 0.1934, 0.9242, 0.7328], ["Zn", 0.368, 0.9968, 0.16], ["O", 0.5904, 0.0526, 0.797], ["Ge", 0.7365, 0.8205, 0.6337], ["O", 0.8203, 0.9036, 0.7251], ["Zn", 0.3488, 0.9653, 0.4401], ["Zn", 0.6518, 0.3134, 0.3248], ["Zn", 0.7155, 0.2343, 0.605], ["Zn", 0.9324, 0.9578, 0.3934], ["O", 0.4349, 0.9231, 0.5902], ["O", 0.4567, 0.624, 0.1981], ["Zn", 0.0941, 0.8566, 0.8306], ["O", 0.5738, 0.679, 0.4868], ["O", 0.9498, 0.3755, 0.5522], ["O", 0.6962, 0.6247, 0.0849], ["Zn", 0.4432, 0.0267, 0.8766], ["Zn", 0.589, 0.9108, 0.06], ["O", 0.9175, 0.1344, 0.1298], ["O", 0.8753, 0.8199, 0.3162], ["Zn", 0.3176, 0.6896, 0.4569], ["Zn", 0.4382, 0.3533, 0.0019], ["O", 0.7879, 0.3108, 0.2295], ["Zn", 0.5424, 0.0268, 0.643], ["O", 0.8041, 0.5346, 0.3782], ["Zn", 0.106, 0.3737, 0.8917], ["O", 0.2587, 0.3359, 0.8716], ["Zn", 0.7245, 0.3288, 0.0744], ["Zn", 0.5069, 0.5846, 0.5911], ["Zn", 0.7234, 0.0557, 0.4816], ["Zn", 0.9772, 0.7478, 0.6026], ["Zn", 0.4695, 0.7819, 0.2396], ["O", 0.6675, 0.4907, 0.5947], ["O", 0.5863, 0.1319, 0.532], ["O", 0.3755, 0.2306, 0.0809], ["O", 0.3293, 0.295, 0.6432], ["Zn", 0.9748, 0.2052, 0.5459], ["O", 0.3535, 0.8338, 0.1264], ["O", 0.74, 0.2901, 0.4568], ["O", 0.7039, 0.301, 0.7523], ["O", 0.8477, 0.0817, 0.9009], ["O", 0.0054, 0.4044, 0.1817], ["O", 0.0762, 0.2318, 0.9762], ["Ge", 0.6232, 0.5567, 0.9729], ["Zn", 0.1982, 0.0799, 0.6987], ["O", 0.1541, 0.4973, 0.651], ["Zn", 0.5628, 0.7802, 0.842], ["Zn", 0.1035, 0.1772, 0.3343], ["Zn", 0.8245, 0.4002, 0.8431], ["Zn", 0.9578, 0.776, 0.1723], ["Zn", 0.6273, 0.2044, 0.8557], ["O", 0.6535, 0.2019, 0.0129], ["Zn", 0.4974, 0.1543, 0.3984], ["O", 0.2246, 0.6279, 0.1264], ["Zn", 0.8055, 0.4248, 0.5144], ["O", 0.6097, 0.8424, 0.2005], ["O", 0.6625, 0.9091, 0.5441], ["O", 0.5833, 0.4374, 0.0539], ["O", 0.7743, 0.0309, 0.3342], ["O", 0.0425, 0.1156, 0.6988], ["O", 0.2493, 0.7565, 0.5931], ["O", 0.4249, 0.8636, 0.843], ["O", 0.0221, 0.9729, 0.97], ["O", 0.5707, 0.4574, 0.3295], ["Zn", 0.5956, 0.5418, 0.196], ["Ge", 0.0832, 0.622, 0.3552], ["Ge", 0.8959, 0.0278, 0.0311], ["O", 0.9697, 0.3336, 0.8022], ["Zn", 0.9592, 0.5293, 0.0747], ["Zn", 0.7755, 0.7603, 0.0227], ["O", 0.547, 0.2143, 0.2565], ["Zn", 0.2149, 0.1982, 0.0509], ["Zn", 0.1584, 0.3948, 0.238], ["O", 0.4496, 0.5043, 0.7163], ["O", 0.2319, 0.0347, 0.0715], ["O", 0.4808, 0.0195, 0.0384], ["Zn", 0.5855, 0.4126, 0.738], ["Zn", 0.1576, 0.8975, 0.5643], ["Zn", 0.9295, 0.0051, 0.6544], ["Zn", 0.5328, 0.1627, 0.1045]]}, "run_times": ["r²SCAN and HSE06 on the channel's crystal in our DFT code (4 atoms): 11 s on 16 vCPUs (Intel Xeon).", "melt, quench and vibrations of the glass with PET-MAD, 6 runs (137 atoms): 3,555 to 3,923 s each on 4 vCPUs (AMD EPYC).", "r²SCAN relaxation of the glass in our DFT code, 6 runs (137 atoms): 162 to 1,329 s each on 16 vCPUs (AMD EPYC, Intel Xeon).", "levels of the glass in our DFT code, once with HSE06 and twice with dielectric-dependent PBE0, 6 runs (137 atoms): 705 to 1,399 s each on 16 vCPUs (AMD EPYC, Intel Xeon).", "melt and quench of the insulator on the channel with PET-MAD, 10 runs (322 atoms): 790 to 1,720 s each on 16 vCPUs (AMD EPYC, Intel Xeon).", "r²SCAN relaxation of the stack in our DFT code, 10 runs (412 atoms): 434 to 1,582 s each on 16 vCPUs (Intel Xeon)."]}